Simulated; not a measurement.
{"formula": "AuGeAs", "space_group": "C2", "property": "point defect", "of": {"defect": "O on As's site"}, "method": {"name": "r²SCAN supercell at one k-point, searched from several starting structures in PBEsol, corrected for its size, and set against HSE06's band edges", "program": "VASP 6.6.1, with our DFT code for the band edges and the permittivity, and pydefect 0.10.1 for the correction"}, "notes": ["Charges from +3 to −1 were calculated, in a supercell of 48 atoms whose images lie 9.8 Å apart. There, at one mean-value k-point, away from Γ, VASP relaxed 16 defect structures with PBEsol, and then, with r²SCAN, the best at each charge that the defect held. A relaxation stops, often at its first step in the second functional, once it is predicted to gain under 4 meV more in the first or 8 meV in the second, and that gain is counted. One that runs out of steps may have up to 50 meV left. The size correction (after Kumagai and Oba) uses a static permittivity of 16 to 35 by axis.", "O₂ is taken as no richer than at 1000 K and 1 bar, and all else is at 0 K.", "Only the nearest neighbours are listed, so longer bonds may be left out."], "caution": "The crystal's structure or ground state is in some doubt; see the notes after the results.", "values": {"host_band_gap_eV": 0.45, "stable_charges": [1, 0], "transition_levels": [{"charges": "+1/0", "above_valence_band_eV": 0.45, "below_conduction_band_eV": 0.0, "kind": "shallow donor"}], "formation_energy_with_fermi_level_at_valence_band_top_eV": {"+1": 1.9, "0": 2.34, "-1": 3.02}, "formation_energy_with_fermi_level_in_mid_gap_eV": 2.12, "growth_for_these_energies": {"favours_the_defect": "most", "chemical_potentials_from_elements_at_0_K_eV": {"O": -2.73, "As": -0.28}, "in_equilibrium_with": ["elemental Au", "elemental Ge", "solid GeO₂ from the Materials Project"]}}, "structure": {"cell": {"a": 7.51, "b": 6.267, "c": 6.338, "beta": 118.85}, "sites": [["Au", "4c", 0.2486, 0, 0.2468], ["Ge", "4c", 0.1858, 0.3693, 0.0791], ["As", "4c", 0.1853, 0.1255, 0.5851]], "relaxed_in": "r²SCAN", "starting_structure": "a calculated one from the Materials Project"}, "ground_state": {"method": "r²SCAN", "program": "our DFT code", "energy_above_hull_meV_per_atom": 36, "magnetic_order": "none"}, "notes_on_the_results": {"notes": ["Aligned by the mean electrostatic potential, HSE06's valence-band top lies 0.10 eV below r²SCAN's, and its conduction-band bottom 0.10 eV above r²SCAN's, whose gap is 0.26 eV with the supercell's settings. These values leave out spin–orbit coupling, which hardly changes the ground state's gap. Unless it is said below, a deep level stays put while those edges move, so its depth changes by that edge's shift.", "The level (+1/0) is shallow: no deeper state of its electron was found by a search that began in PBEsol, and a hydrogen-like model with a calculated band mass of 0.16 free-electron masses binds it by under 0.01 eV. No negative state was found to be stable in the gap (though the crossing (+1/−1) lies only 0.11 eV inside the conduction band).", "At a charge of +1, it has 1 As at 1.86 Å and 1 Ge at 1.92 Å, where As had 1 As at 2.45 Å, 1 Ge at 2.46 Å and 2 Au at 2.53 Å (of which 2 Au are now 2.88 Å away), and lies 0.5 Å off the site.", "At a charge of −1 it or the atoms near it can rearrange, but the best such structure that was found misses being stable by 0.23 eV where it comes nearest: it has 1 Ge at 1.85 Å and 2 Au at 2.38 to 2.41 Å, where As had 1 As at 2.45 Å, 1 Ge at 2.46 Å and 2 Au at 2.53 Å (of which 1 As is now 3.05 Å away), and lies 0.8 Å off the site.", "The remaining notes are on the crystal's structure and ground state.", "The crystal lies 36 meV per atom above another structure of this formula, one from our own calculations in space group Cc.", "In r²SCAN, a gap as narrow as this crystal's is often half the real one, or less."], "on_the_method": {"known_error": "Twenty donors' levels were 0.15 eV from measured ones on average, but the seven deeper than 0.1 eV were 0.4 off and the worst 1.4; formation energies were 0.5 eV off for Schottky and Frenkel pairs, nearly all in halides, and a like calculation of neutral oxygen vacancies was 0.8 eV off."}}, "run_times": {"this_property": ["Our DFT code, r²SCAN single point (6 atoms, 75 k-points): 8 s on 4 vCPUs (AMD EPYC).", "Our DFT code, HSE06 single point with band energies, 4 runs (6 atoms, 147 k-points): from 3.0 min (bands at 9 k-points) to 5.5 min (bands at 17 k-points) on 16 vCPUs (AMD EPYC), summing to 18 min.", "Our DFT code, r²SCAN single point with band energies (6 atoms, 144 k-points, bands at 4 k-points): 12 s on 4 vCPUs (AMD EPYC).", "Our DFT code, r²SCAN DFPT Γ-point phonons, permittivity and Born charges with their ground state (6 atoms, 300 k-points, 1,690-point k-mesh for the density and further k-points of its own for the field's response): 3.8 min on 16 vCPUs (AMD EPYC).", "pydefect, finite-size charge corrections, 15 runs: 2 to 3 s each on 4 vCPUs (AMD EPYC), summing to 34 s.", "Its runs, timed or not, include those on the perfect crystal, and any on an element, but not those behind its hull of competing phases."]}}